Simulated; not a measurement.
{"formula": "Hf3Ni2Zn9", "space_group": "Immm", "property": "relaxed structure and formation energy", "method": {"name": "r²SCAN", "program": "dft", "known_error": "On alloys and other crystals with few anions or none in our tests, it missed measured formation enthalpies by 0.05 eV per atom and volumes by 1.5% on average. Its competing phases and elements may have used any of our builds. Put on one zero, their energies agreed within 0.13 meV per atom in nine of ten, but about one magnetic run in fifty ended in another state."}, "notes": ["A learned potential took the relaxation's first steps, and DFT finished it. No distortion of lower symmetry was looked for, except any that an order of spins or orbitals brings, so the crystal may be unstable against one.", "The values with spin–orbit coupling rest on a further run, with no atom moved. All the others leave it out.", "The hull is built from a list of measured and predicted phases of these elements, in the same method. Most of those were relaxed by a learned potential and then loosely by DFT, which in a few left the potential's cell as it was.", "In our tests the cohesive energies of 22 transition metals missed by 0.4 eV per atom on average, and a compound carries its elements' errors in proportion.", "The states at the Fermi level are averaged over about 0.1 eV.", "A label such as Hf1 counts that element's sites, in the structure's order.", "The formation energy is relative to hcp Hf, ferromagnetic fcc Ni and hcp Zn.", "Our list of phases has no other structure of this formula, so none was compared."], "structure": {"cell": {"a": 4.166, "b": 9.122, "c": 10.994}, "sites": [["Hf", "2a", 0, 0, 0], ["Hf", "4i", 0, 0, 0.2946], ["Ni", "4h", 0, 0.1491, 0.5], ["Zn", "2d", 0.5, 0, 0.5], ["Zn", "8l", 0, 0.2777, 0.1368], ["Zn", "8l", 0, 0.3659, 0.3618]], "relaxed_in": "r²SCAN", "before_relaxation": {"source": "a calculated one from the Alexandria database", "space_group": "Immm", "cell": {"a": 4.218, "b": 9.285, "c": 11.046}, "sites": [["Hf", "2a", 0, 0, 0], ["Hf", "4i", 0, 0, 0.2943], ["Ni", "4h", 0, 0.1479, 0.5], ["Zn", "2d", 0.5, 0, 0.5], ["Zn", "8l", 0, 0.2777, 0.138], ["Zn", "8l", 0, 0.367, 0.3631]]}}, "values": {"formation_energy_eV_per_atom": -0.261, "energy_above_hull_meV_per_atom": 27, "cohesive_energy_eV_per_atom": 3.24, "band_gap_eV": 0.0, "states_at_fermi_level_per_eV_per_atom": 0.4, "unenhanced_sommerfeld_coefficient_mJ_per_K2_per_mol_of_atoms": 0.94, "density_g_per_cm3": 9.87, "volume_Å3_per_atom": 14.92, "magnetic_order": "none", "formation_energy_with_spin_orbit_eV_per_atom": -0.261, "band_gap_with_spin_orbit_eV": 0.0, "states_at_fermi_level_with_spin_orbit_per_eV_per_atom": 0.4, "dimensions_of_bonding": 3, "is_polar": false, "nearest_neighbours_Å": {"Zn–Zn": 2.45, "Ni–Zn": 2.49, "Hf–Ni": 2.64, "Hf–Zn": 2.85}, "neighbours": {"Hf1": "12 Zn (8 at 2.85 and 4 at 2.95 Å) and 2 Hf at 3.24 Å", "Hf2": "2 Ni at 2.64 Å (62° apart), 12 Zn (4 at 2.96, 4 at 3.00 and 4 at 3.07 Å) and 1 Hf at 3.24 Å", "Ni": "8 Zn (4 at 2.49 and 4 at 2.65 Å), 2 Hf at 2.64 Å and 1 Ni at 2.72 Å", "Zn1": "4 Ni at 2.49 Å, 4 Zn at 2.52 Å and 4 Hf at 3.07 Å", "Zn2": "5 Zn (4 at 2.46 to 2.60 and 1 at 3.01 Å), 2 Ni at 2.65 Å and 4 Hf (1 at 2.95, 2 at 3.00 and 1 at 3.07 Å)", "Zn3": "5 Zn (4 at 2.45 to 2.60 and 1 at 3.04 Å), 1 Ni at 2.49 Å and 4 Hf (2 at 2.85 and 2 at 2.96 Å)"}, "lowest_mixture_of_other_formulas": [{"formula": "Hf6Zn23", "space_group": "Fm-3m", "share_of_atoms": 0.441, "formation_energy_eV_per_atom": -0.219, "structure_is_from": "Alexandria"}, {"formula": "Hf2Ni2Zn3", "space_group": "C2/m", "share_of_atoms": 0.431, "formation_energy_eV_per_atom": -0.396, "structure_is_by_analogy": true}, {"formula": "Ni2Zn11", "space_group": "I-43m", "share_of_atoms": 0.128, "formation_energy_eV_per_atom": -0.168, "structure_is_from": "the Materials Project"}], "energy_above_that_mixture_meV_per_atom": 27}, "notes_on_the_results": {"notes": ["No lower state came from starting with parallel or opposed spins."]}, "run_times": {"relaxation_and_ground_state": ["The learned potential PET-OMat, first guess at the structure, which DFT may not use (14 atoms): 11 s on 4 vCPUs (AMD EPYC).", "r²SCAN single point, 7 runs (14 atoms): from 22 s (160 k-points, light settings) to 70 s (160 k-points, spin-polarised, light settings) on 4 vCPUs (Intel Xeon), summing to 4.8 min.", "r²SCAN single point, 5 runs: from 9 s (14 atoms, 432 k-points) to 61 s (28 atoms, 96 k-points, spin-polarised, light settings) on 16 vCPUs, summing to 3.2 min.", "r²SCAN relaxation, 2 runs (14 atoms): 20 s (192 k-points, 6 steps) and 33 s (432 k-points, 5 steps) on 16 vCPUs (Intel Xeon).", "r²SCAN single point with band energies (14 atoms, 288 k-points, bands at 193 k-points): 15 s on 16 vCPUs (AMD EPYC).", "r²SCAN single point with density of states (14 atoms, 135 k-points, 1,080-point k-mesh for the density of states): 24 s on 16 vCPUs (Intel Xeon).", "r²SCAN+SOC single point with density of states (14 atoms, 135 k-points, 1,080-point k-mesh for the density of states): 46 s on 16 vCPUs (AMD EPYC).", "Together these used 1.8 vCPU-hours."]}}